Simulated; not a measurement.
{"defect": "interstitial O", "place": "6.3 Å into the amorphous InGaZnO₄ from interface 2, amorphous InGaZnO₄ over amorphous SiO₂", "stack": "amorphous SiO₂ on amorphous InGaZnO₄ (model 2)", "series": ["interstitial O in a stack of amorphous SiO₂ on amorphous InGaZnO₄ (model 2), by its depth at interface 2, amorphous InGaZnO₄ over amorphous SiO₂"], "model": "The clean cell has 245 atoms and is 11.0 × 11.0 Å in the plane. It repeats 14 Å of amorphous InGaZnO₄ and 13 Å of amorphous SiO₂, with no vacuum. The periodic stack has 14 Å of amorphous InGaZnO₄ and 13 Å of amorphous SiO₂, with two abrupt interfaces and no hydrogen. Both glasses were melted and quenched together, with walls to keep their cations from mixing, on the learned potential NEP89, and then annealed on the learned potential PET-MAD, while a restraint kept the layers from polarising along the normal. This one was chosen from 8 that r²SCAN relaxed, by their energies, gaps, built-in fields and odd coordinations. r²SCAN aged it by keeping whichever of 280 local disturbances lowered it, and relaxed its atoms and its period at a fixed area. It is one model of many possible local structures.", "method": "Plane-wave PAW DFT in our DFT code, with waves that fade out about a cutoff of 510 eV and end at 561, the one k-point (¼, ¼, ¼) and 0.01 eV of Gaussian smearing. The meta-GGA r²SCAN and the screened hybrid HSE06 each relaxed all the atoms, at a fixed lattice. The learned potential PET-MAD, which knows no charge, relaxed 80 starts near this site and proposed 32 forms. Rough neutral single points, and then the relaxed states' orbitals, suggested which charges could be stable with the Fermi level between about -0.3 and 2.9 eV on HSE06's scale below. No charge past ±4 was tried, nor past ±2 in a cell that differs from the clean one only by an O atom or an added H. r²SCAN relaxed the likeliest forms, and some that were built by rule, with the charge +2, +1, 0, −1 or −2. In each charge that it held, it also relaxed any new form among the lowest two that another learned potential found from those forms and 32 or more distortions. That search had two rounds, whose starts and forms are counted together, repeats included. The second had more and other distortions, and handed up to twice as many forms to r²SCAN. HSE06 relaxed the lowest of them and further starts, with the charge +2, +1, 0, −1 or −2. Each charge's lowest state was then solved again, in every functional, with a free spin and a search for lower electronic states. A charge counts only if it stays at the defect. Its periodic images are removed by this study's own solution of Komsa and Pasquarello's model, with a Gaussian charge and a fitted dipole between layers of calculated permittivity, lined up at the far atoms. As a check, HSE06 relaxed each state again in a cell of twice the area, without that search. A layer's band edges are calculated apart, in the same functional on a k-mesh, and lined up by the potential at its inner atoms. They are the bulk material's, and lack a thin layer's confinement, though a monolayer's are those of the lone sheet. A crystal's have r²SCAN's shift from spin–orbit coupling, which nothing else has, and a glass's lie in the tails of its bands. No energy has vibrations or temperature.", "known_errors": "Against 10 measured levels of dangling bonds at Si and SiC under SiO₂, HSE06 was 0.58 eV off on average (28% of the gap). That failed our check, as it did no better between like cases than predicting no change. On Si its +1/0 levels were on average 0.31 eV too low (28%), and its 0/−1 levels 0.13 eV too high (12%). On SiC those of a C adatom over a second-layer C, which may not be the measured centre, were 2.01 eV too high (62%). Against 46 measured levels of main-group defects in bulk crystals, placed in the middle of such stacks' channels, HSE06 gave a value for 43, and was 0.13 eV off on average (7% of the gap). That missed our marks, but beat predicting no change between like cases. Against 24 measured levels of transition metals placed likewise, HSE06 was 0.18 eV off on average (13% of the gap). That passed our check. Against 9 measured levels in insulators, which are less surely assigned, HSE06 gave a value for 7, and was 0.54 eV off on average (8% of the insulator's calculated gap), mostly too low. That missed our marks, but beat predicting no change between like cases. Against 36 measured valence offsets at insulators, HSE06 was 0.73 eV off on average (36% of their size), mostly too low. That missed our marks, but beat predicting no change between like cases. HSE06's isotropic hyperfine couplings were a median of 22% from 9 measured ones. That missed our marks, but beat predicting no change between like cases. This stack's HSE06 barrier for holes from amorphous InGaZnO₄ into amorphous SiO₂, as a mean over its interfaces, is 0.48 eV (30%) under one laboratory's measurement. A 4×4 k-mesh moved r²SCAN's formation energies of seven defects by up to 0.03 eV (about 1%) in a stack on Si that is 12 Å wide, and a Si vacancy's by 0.18 eV (about 5%) in one of 11 Å. The search for forms had one round unless the method says two, and it can miss a lower one, above all in a glass. After one round, a harder search put some charge over 0.1 eV lower in r²SCAN in 18 of 70 random defects, by 0.55 eV on average (19% of those formation energies) and up to 1.3. After two, a third round did so in 8 of 50 others, by 0.47 eV on average (23% of those formation energies) and up to 1.0. A state with fewer than two unpaired electrons had our DFT code's light search for lower electronic states, and its standard one lowered none of 180 such states. In 139 defects, VASP's r²SCAN levels on the same structures differed by 0.02 eV on average (0.8% of the first layer's HSE06 gap).", "notes": ["In charge +1 the atoms ended in different forms in HSE06 and r²SCAN, so part of their difference is one of structure.", "In HSE06's charge +2 two separate pairs of anions have bonded to each other (O85–O228 and O105–O238). A neutral interstitial makes one such peroxide, and the second takes the two holes. A level that makes it may be the stack's own, and the search reaches it beside only some defects.", "In HSE06's charge −1 and −2 the added atom has displaced one of the stack's own, which leaves O137 as the interstitial. ", "In HSE06's charge 0 the added atom has pushed one of the stack's own over 2 Å away. The place given is the added atom's, and the trap may lie several Å from it.", "In HSE06's charge −2 the atoms that have moved or rebonded reach nearly or right across the cell, so that form may need its own periodic images. ", "A level within about 1 eV of an edge of amorphous InGaZnO₄ may be that of a carrier which the glass traps by itself, beside the defect.", "In charge −1 it lies 0.6 Å into the amorphous InGaZnO₄ from interface 2, amorphous InGaZnO₄ over amorphous SiO₂.", "In charge −2 it lies 0.7 Å into the amorphous InGaZnO₄ from interface 2, amorphous InGaZnO₄ over amorphous SiO₂."], "conventions": "Edges, levels and orbitals count from each functional's own valence edge of amorphous InGaZnO₄, where that layer comes nearest to the defect. A formation energy has the Fermi level there, and exchanges atoms with O₂ molecules. Atoms keep their numbers in the clean stack. The near atoms' places count from the defect's centre, with z across the layers. Each is at its periodic image nearest that, so a bond may cross the cell's edge. An IAO charge is an atom's charge in our DFT code's intrinsic atomic orbitals. A distortion includes any shift of whole layers against each other, which so small a cell can exaggerate.", "band_edges_eV": {"HSE06": {"amorphous InGaZnO₄": {"valence": 0.0, "conduction": 2.62}, "amorphous SiO₂": {"valence": -0.75, "conduction": 6.72}}, "HISS": {"amorphous InGaZnO₄": {"valence": 0.0, "conduction": 3.55}, "amorphous SiO₂": {"valence": -0.89, "conduction": 7.65}}, "TASK": {"amorphous InGaZnO₄": {"valence": 0.0, "conduction": 2.47}, "amorphous SiO₂": {"valence": -0.94, "conduction": 7.55}}, "r²SCAN": {"amorphous InGaZnO₄": {"valence": 0.0, "conduction": 1.51}, "amorphous SiO₂": {"valence": -0.72, "conduction": 5.65}}}, "lowest held charges as the Fermi level rises through the gap of amorphous InGaZnO₄": {"HSE06": ["+2", "+1", "0", "−2"], "HISS": ["+2", "+1", "0", "−2"], "TASK": ["+1", "0", "−2"], "r²SCAN": ["+1", "0", "−2"]}, "charge_transition_levels": [{"charges": "+2/+1", "eV": {"HSE06": 0.84, "HISS": 1.23, "TASK": -0.6, "r²SCAN": -0.17}, "against amorphous InGaZnO₄": {"in the gap": ["HSE06", "HISS"], "under the valence edge": ["TASK", "r²SCAN"]}, "in_HSE06": {"both_charges_can_be_the_lowest": true, "mass_weighted_distortion_angstrom_root_u": 19.3, "note": "The two charges differ in their bonds, so the distortion and any relaxation energy include that rebonding, which may have a barrier.", "from the edges of amorphous InGaZnO₄, eV": {"over_valence": 0.84, "under_conduction": 1.78}, "from the edges of amorphous SiO₂, eV": {"over_valence": 1.6, "under_conduction": 5.87}, "eV in a cell of twice the area": 0.78}}, {"charges": "+1/0", "eV": {"HSE06": 1.05, "HISS": 1.57, "TASK": 0.1, "r²SCAN": 0.17}, "against amorphous InGaZnO₄": {"in the gap": ["HSE06", "HISS", "TASK", "r²SCAN"]}, "in_HSE06": {"both_charges_can_be_the_lowest": true, "mass_weighted_distortion_angstrom_root_u": 14.6, "note": "The two charges differ in their bonds, so the distortion and any relaxation energy include that rebonding, which may have a barrier.", "from the edges of amorphous InGaZnO₄, eV": {"over_valence": 1.05, "under_conduction": 1.57}, "from the edges of amorphous SiO₂, eV": {"over_valence": 1.81, "under_conduction": 5.67}, "at the fixed atoms of charge +1": {"vertical_level_eV": 3.23, "relaxation_energy_eV": 2.17}, "eV in a cell of twice the area": 1.08}}, {"charges": "0/−1", "eV": {"HSE06": 2.09, "HISS": 2.75, "TASK": 0.81, "r²SCAN": 0.92}, "against amorphous InGaZnO₄": {"in the gap": ["HSE06", "HISS", "TASK", "r²SCAN"]}, "in_HSE06": {"both_charges_can_be_the_lowest": false, "mass_weighted_distortion_angstrom_root_u": 24.4, "note": "The two charges differ in their bonds, so the distortion and any relaxation energy include that rebonding, which may have a barrier.", "from the edges of amorphous InGaZnO₄, eV": {"over_valence": 2.09, "under_conduction": 0.53}, "from the edges of amorphous SiO₂, eV": {"over_valence": 2.85, "under_conduction": 4.63}, "eV in a cell of twice the area": 2.17}}, {"charges": "0/−2", "eV": {"HSE06": 1.73, "HISS": 2.24, "TASK": 0.7, "r²SCAN": 0.85}, "against amorphous InGaZnO₄": {"in the gap": ["HSE06", "HISS", "TASK", "r²SCAN"]}, "in_HSE06": {"both_charges_can_be_the_lowest": true, "mass_weighted_distortion_angstrom_root_u": 22.6, "note": "The two charges differ in their bonds, so the distortion and any relaxation energy include that rebonding, which may have a barrier.", "from the edges of amorphous InGaZnO₄, eV": {"over_valence": 1.73, "under_conduction": 0.89}, "from the edges of amorphous SiO₂, eV": {"over_valence": 2.49, "under_conduction": 4.99}}}, {"charges": "−1/−2", "eV": {"HSE06": 1.37, "HISS": 1.74, "TASK": 0.59, "r²SCAN": 0.77}, "against amorphous InGaZnO₄": {"in the gap": ["HSE06", "HISS", "TASK", "r²SCAN"]}, "in_HSE06": {"both_charges_can_be_the_lowest": false, "mass_weighted_distortion_angstrom_root_u": 4.0, "from the edges of amorphous InGaZnO₄, eV": {"over_valence": 1.37, "under_conduction": 1.25}, "from the edges of amorphous SiO₂, eV": {"over_valence": 2.12, "under_conduction": 5.35}, "at the fixed atoms of charge −1": {"relaxation_energy_eV": 1.71}, "at the fixed atoms of charge −2": {"vertical_level_eV": 0.41, "relaxation_energy_eV": 0.96}}}], "U = E(q+1) + E(q−1) − 2E(q), in eV, by q": {"+1": {"HSE06": 0.21, "HISS": 0.33, "TASK": 0.71, "r²SCAN": 0.34}, "0": {"HSE06": 1.04, "HISS": 1.19, "TASK": 0.71, "r²SCAN": 0.75}, "−1": {"HSE06": -0.72, "HISS": -1.02, "TASK": -0.22, "r²SCAN": -0.15}}, "charge_states": [{"charge": "+2", "formation_energy_eV": {"HSE06": -0.8, "HISS": -1.77, "r²SCAN": 0.93}, "in_HSE06": {"net_spin_moment_mu_B": 0, "atoms": [{"atom": "O246", "bonds_angstrom": {"Ga8": 1.831, "Zn57": 1.931, "In38": 2.293}, "bond_angles_degrees": [98.8, 125.1, 135.0], "iao_charge": -1.01}, {"atom": "Ga8", "bonds_angstrom": {"O246": 1.831, "O70": 1.846, "O69": 1.862, "O188": 1.885}, "bond_angles_degrees": [94.8, 102.5, 105.0, 109.5, 122.7, 123.2], "iao_charge": 1.02, "iao_charge_in_the_clean_stack": 1.0}, {"atom": "O85", "bonds_angstrom": {"O228": 1.435, "Zn46": 2.035, "In38": 2.261}, "bond_angles_degrees": [111.8, 112.6, 124.0], "iao_charge": -0.55, "iao_charge_in_the_clean_stack": -1.02}, {"atom": "O238", "bonds_angstrom": {"O105": 1.473, "In27": 2.096, "Zn60": 2.15, "Zn57": 2.258}, "bond_angles_degrees": [82.3, 87.9, 109.4, 125.5, 126.3, 129.1], "iao_charge": -0.59, "iao_charge_in_the_clean_stack": -1.06}, {"atom": "In27", "bonds_angstrom": {"O245": 2.04, "O72": 2.047, "O238": 2.096, "O179": 2.191, "O63": 2.492}, "iao_charge": 1.25, "iao_charge_in_the_clean_stack": 1.17}, {"atom": "O105", "bonds_angstrom": {"O238": 1.473, "In32": 2.278, "In30": 2.36}, "bond_angles_degrees": [104.0, 116.9, 123.7], "iao_charge": -0.49, "iao_charge_in_the_clean_stack": -0.92}, {"atom": "Zn46", "bonds_angstrom": {"O188": 2.021, "O88": 2.028, "O85": 2.035, "O208": 2.07, "O187": 2.257}, "iao_charge": 1.53, "iao_charge_in_the_clean_stack": 1.53}, {"atom": "O228", "bonds_angstrom": {"O85": 1.435, "Zn45": 2.03, "In26": 2.179, "Zn54": 2.225}, "bond_angles_degrees": [89.9, 102.0, 106.1, 112.0, 115.7, 129.9], "iao_charge": -0.6, "iao_charge_in_the_clean_stack": -1.16}], "new_bonds_angstrom": {"Ga8–O246": 1.83, "In26–O73": 2.26, "In38–O246": 2.29, "Zn46–O88": 2.03, "Zn53–O92": 2.14, "Zn53–O139": 2.17, "Zn57–O246": 1.93, "O85–O228": 1.44, "O105–O238": 1.47}, "broken_bonds_angstrom": {"Ga8–O85": 3.46, "Ga8–O238": 3.94, "In27–O105": 2.52, "Zn46–O228": 2.91, "Zn53–O68": 2.39, "Zn53–O73": 2.93, "Zn57–O85": 3.81, "Zn57–O88": 2.76}, "largest_move_of_a_host_atom_angstrom": {"within 5 Å": 1.95, "beyond": 0.88}, "localised_orbitals": [{"eV": -0.15, "spin": "both", "filling": 1.0, "share_on_the_near_atoms": 0.6, "largest_shares": {"O85": 0.3, "O228": 0.17, "O208": 0.14}}, {"eV": -0.05, "spin": "both", "filling": 1.0, "share_on_the_near_atoms": 0.51, "largest_shares": {"O85": 0.38, "O228": 0.24, "O71": 0.06}}], "included_correction_for_periodic_images_eV": 0.1, "near_atoms_angstrom": {"O238": [-0.58, -0.18, 1.31], "O246": [1.71, 0.14, -0.45], "Zn57": [1.63, -0.64, 1.32], "Zn60": [0.14, 1.85, 1.33], "In27": [-2.02, -1.06, 0.08], "Ga8": [1.32, -0.45, -2.14], "O72": [-2.18, -0.38, -1.85], "O105": [-1.5, -0.38, 2.44], "O96": [1.95, 1.24, 1.94], "O66": [-1.53, 2.59, -0.83], "Zn49": [-1.33, 1.42, -2.46], "O69": [0.25, -1.94, -2.48], "O179": [-1.05, -2.99, -0.27], "O70": [0.44, 0.89, -3.06], "O65": [0.93, 3.13, 0.16], "In38": [2.93, 2.02, 0.05], "O88": [2.47, -2.72, -0.28], "O107": [-0.73, 2.06, 2.99], "O63": [-3.79, 0.69, -0.06], "Zn46": [3.77, -1.3, -0.93], "O245": [-3.42, -2.14, 1.1], "O188": [2.91, -1.24, -2.76], "O85": [4.39, 0.64, -0.98], "In32": [-0.83, 0.42, 4.47], "In30": [-2.51, -2.45, 2.95], "Zn45": [-4.24, -0.18, -2.04], "O208": [4.85, -1.2, 0.83], "O228": [5.09, 0.96, -2.19], "O187": [-5.19, -1.98, -1.6], "Zn54": [4.4, -0.28, -3.91], "In26": [4.89, 3.12, -2.44]}}, "change of HSE06's formation energy in a cell of twice the area, eV": 0.03, "higher_forms_without_the_electronic_search": {"HSE06": [{"eV_higher": 0.23, "net_spin_moment_mu_B": 0, "new_bonds_angstrom": {"In27–O63": 2.32, "Zn49–O121": 2.26, "Zn49–O246": 2.21, "Zn53–O92": 2.18, "Zn53–O139": 2.19, "O66–O246": 1.41, "O238–O246": 1.39}, "broken_bonds_angstrom": {"Ga8–O238": 3.32, "Zn49–O66": 3.06, "Zn53–O73": 3.22, "Zn57–O238": 3.43}}], "r²SCAN": [{"eV_higher": 0.19, "net_spin_moment_mu_B": 0, "new_bonds_angstrom": {"Zn49–O121": 2.22, "Zn49–O246": 2.18, "Zn53–O92": 2.18, "Zn53–O139": 2.18, "O66–O246": 1.45, "O238–O246": 1.42}, "broken_bonds_angstrom": {"Ga8–O238": 3.25, "Zn49–O66": 3.06, "Zn53–O73": 3.27, "Zn57–O238": 3.38}}, {"eV_higher": 0.22, "net_spin_moment_mu_B": 0, "new_bonds_angstrom": {"Ga8–O246": 1.96, "Zn57–O246": 2.02, "O85–O246": 1.52, "O105–O238": 1.5}, "broken_bonds_angstrom": {"Ga8–O238": 4.14, "In27–O105": 2.58, "Zn57–O85": 2.61}}, {"eV_higher": 0.43, "net_spin_moment_mu_B": 0, "new_bonds_angstrom": {"Zn53–O92": 2.2, "Zn53–O139": 2.19, "O85–O246": 1.47, "O238–O246": 1.44}, "broken_bonds_angstrom": {"Ga8–O238": 3.35, "In37–O139": 2.81, "Zn46–O85": 2.62, "Zn53–O73": 3.32, "Zn57–O85": 2.37}}, {"eV_higher": 0.47, "net_spin_moment_mu_B": 0, "new_bonds_angstrom": {"Ga8–O246": 1.98, "Zn47–O70": 2.21, "Zn49–O246": 2.02, "O238–O246": 1.42}, "broken_bonds_angstrom": {"Ga8–O238": 2.96}}]}}, {"charge": "+1", "formation_energy_eV": {"HSE06": 0.05, "HISS": -0.54, "r²SCAN": 0.76}, "in_HSE06": {"net_spin_moment_mu_B": 1, "atoms": [{"atom": "O246", "bonds_angstrom": {"O238": 1.316, "Zn60": 2.05, "In27": 2.222}, "bond_angles_degrees": [86.9, 109.9, 127.6], "iao_charge": -0.36}, {"atom": "O238", "bonds_angstrom": {"O246": 1.316, "Zn57": 2.062}, "bond_angles_degrees": [113.1], "iao_charge": -0.25, "iao_charge_in_the_clean_stack": -1.06}, {"atom": "Ga8", "bonds_angstrom": {"O70": 1.839, "O69": 1.854, "O85": 1.87, "O188": 1.871}, "bond_angles_degrees": [93.4, 94.4, 101.7, 109.7, 125.0, 134.8], "iao_charge": 1.03, "iao_charge_in_the_clean_stack": 1.0}, {"atom": "In27", "bonds_angstrom": {"O245": 2.072, "O72": 2.12, "O105": 2.14, "O246": 2.222, "O63": 2.307, "O179": 2.344}, "iao_charge": 1.2, "iao_charge_in_the_clean_stack": 1.17}, {"atom": "Zn60", "bonds_angstrom": {"O107": 1.861, "O65": 1.915, "O96": 2.008, "O246": 2.05}, "bond_angles_degrees": [92.3, 96.6, 104.0, 108.5, 111.8, 134.1], "iao_charge": 1.53, "iao_charge_in_the_clean_stack": 1.52}], "new_bonds_angstrom": {"In27–O63": 2.31, "In27–O246": 2.22, "Zn60–O246": 2.05, "O238–O246": 1.32}, "broken_bonds_angstrom": {"Ga8–O238": 3.15, "In27–O238": 2.52, "Zn60–O238": 2.79}, "largest_move_of_a_host_atom_angstrom": {"within 5 Å": 1.12, "beyond": 0.16}, "hirshfeld_spins": {"O238": 0.57, "O246": 0.35}, "hyperfine_couplings_MHz": [{"atom": "O238", "isotope": "O-17", "isotropic": -51.5, "principal_values": [-264.4, 53.6, 56.3]}, {"atom": "O246", "isotope": "O-17", "isotropic": -39.0, "principal_values": [-173.7, 26.0, 30.6]}, {"atom": "O88", "isotope": "O-17", "isotropic": -3.0, "principal_values": [-8.6, -0.2, -0.2]}, {"atom": "Zn57", "isotope": "Zn-67", "isotropic": -6.9, "principal_values": [-8.0, -7.1, -5.7]}], "localised_orbitals": [{"eV": 2.49, "spin": "down", "filling": 0.0, "share_on_the_near_atoms": 0.97, "largest_shares": {"O238": 0.55, "O246": 0.34}}], "included_correction_for_periodic_images_eV": 0.05, "near_atoms_angstrom": {"O246": [-0.25, 0.24, 0.25], "O238": [0.31, -0.83, 0.79], "Zn60": [0.24, 1.91, 1.34], "In27": [-2.16, -0.89, 0.29], "O85": [2.38, 0.28, -0.66], "Ga8": [1.42, -0.38, -2.13], "Zn57": [2.32, -0.58, 1.17], "O72": [-2.26, -0.37, -1.77], "O69": [0.26, -1.8, -2.4], "Zn49": [-1.31, 1.4, -2.33], "O105": [-1.86, -0.43, 2.35], "O96": [2.08, 1.3, 1.87], "O70": [0.51, 1.0, -2.94], "O179": [-1.17, -2.94, -0.29], "O66": [-1.55, 2.67, -0.79], "O65": [0.94, 3.23, 0.14], "O107": [-0.7, 1.98, 2.95], "O63": [-3.75, 0.76, 0.04], "O188": [2.9, -1.26, -2.85], "O245": [-3.57, -2.19, 1.09]}}, "change of HSE06's formation energy in a cell of twice the area, eV": -0.03, "higher_forms_without_the_electronic_search": {"HSE06": [{"eV_higher": 0.08, "net_spin_moment_mu_B": 1, "new_bonds_angstrom": {"Ga8–O246": 2.19, "In27–O246": 2.08, "In40–O78": 2.31, "Zn51–O238": 2.03, "Zn57–O246": 2.09, "Zn60–O246": 2.03, "O88–O238": 1.31}, "broken_bonds_angstrom": {"Ga8–O238": 2.64, "In27–O238": 3.78, "In40–O214": 2.75, "Zn51–O88": 2.7, "Zn57–O88": 3.09, "Zn57–O238": 2.38, "Zn60–O238": 4.63}}], "r²SCAN": [{"eV_higher": 0.04, "net_spin_moment_mu_B": 1, "new_bonds_angstrom": {"In27–O246": 2.25, "Zn60–O246": 2.01, "O238–O246": 1.36}, "broken_bonds_angstrom": {"Ga8–O238": 3.12, "Zn60–O238": 2.77}}, {"eV_higher": 0.13, "net_spin_moment_mu_B": 1, "new_bonds_angstrom": {"In27–O246": 2.28, "Zn60–O246": 1.99, "O238–O246": 1.39}, "broken_bonds_angstrom": {"In27–O238": 2.57, "Zn60–O238": 2.83}}, {"eV_higher": 0.24, "net_spin_moment_mu_B": 1, "new_bonds_angstrom": {"Ga8–O246": 2.0, "Zn47–O70": 2.24, "Zn49–O246": 2.08, "O238–O246": 1.4}, "broken_bonds_angstrom": {"Ga8–O238": 2.99}}, {"eV_higher": 0.53, "net_spin_moment_mu_B": 1, "new_bonds_angstrom": {"Ga8–O246": 1.94, "In39–O246": 2.11, "Zn47–O70": 2.17, "O70–O246": 1.46}, "broken_bonds_angstrom": {"Ga8–O70": 2.85, "In39–O70": 2.67}}, {"eV_higher": 0.72, "net_spin_moment_mu_B": 1, "new_bonds_angstrom": {"Ga10–O246": 1.94, "Zn49–O246": 2.01, "Zn53–O92": 2.2, "Zn53–O139": 2.24, "Zn60–O66": 2.17, "O66–O246": 1.43}, "broken_bonds_angstrom": {"Ga10–O66": 2.7, "In37–O139": 2.78, "Zn49–O66": 2.9, "Zn53–O73": 3.16}}, {"eV_higher": 1.15, "net_spin_moment_mu_B": 1, "new_bonds_angstrom": {"Ga10–O230": 1.97, "In38–O246": 2.32, "Zn59–O131": 2.18, "Zn60–O246": 2.19, "O65–O246": 1.34}, "broken_bonds_angstrom": {"Ga10–O231": 2.71, "In38–O65": 2.92, "Zn59–O109": 2.69, "Zn60–O65": 2.49}}]}}, {"charge": "0", "formation_energy_eV": {"HSE06": 1.1, "HISS": 1.03, "r²SCAN": 0.93}, "in_HSE06": {"net_spin_moment_mu_B": 0, "atoms": [{"atom": "O246", "bonds_angstrom": {"Zn60": 1.994, "In27": 2.073, "Zn57": 2.087, "Ga8": 2.228}, "bond_angles_degrees": [84.6, 88.0, 108.3, 120.9, 123.1, 125.3], "iao_charge": -1.06}, {"atom": "In27", "bonds_angstrom": {"O246": 2.073, "O245": 2.114, "O72": 2.138, "O105": 2.168, "O179": 2.317, "O63": 2.483}, "iao_charge": 1.17, "iao_charge_in_the_clean_stack": 1.17}, {"atom": "O238", "bonds_angstrom": {"O88": 1.452, "Zn51": 1.952, "Zn57": 2.164, "Ga8": 2.29}, "bond_angles_degrees": [81.4, 93.7, 103.1, 105.8, 112.2, 150.4], "iao_charge": -0.63, "iao_charge_in_the_clean_stack": -1.06}, {"atom": "Zn51", "bonds_angstrom": {"O238": 1.952, "O225": 1.988, "O179": 2.012, "O69": 2.102, "O133": 2.18}, "iao_charge": 1.53, "iao_charge_in_the_clean_stack": 1.52}, {"atom": "O88", "bonds_angstrom": {"O238": 1.452, "Ga1": 1.843, "Zn46": 2.249}, "bond_angles_degrees": [98.2, 99.5, 117.2], "iao_charge": -0.52, "iao_charge_in_the_clean_stack": -1.1}, {"atom": "Zn57", "bonds_angstrom": {"O214": 2.01, "O96": 2.026, "O85": 2.037, "O246": 2.087, "O238": 2.164}, "iao_charge": 1.52, "iao_charge_in_the_clean_stack": 1.52}, {"atom": "Zn60", "bonds_angstrom": {"O107": 1.93, "O65": 1.972, "O246": 1.994, "O96": 2.173}, "bond_angles_degrees": [84.0, 87.9, 92.0, 115.7, 116.7, 127.3], "iao_charge": 1.52, "iao_charge_in_the_clean_stack": 1.52}], "new_bonds_angstrom": {"Ga8–O246": 2.23, "In27–O246": 2.07, "Zn51–O238": 1.95, "Zn57–O246": 2.09, "Zn60–O246": 1.99, "O88–O238": 1.45}, "broken_bonds_angstrom": {"In27–O238": 3.71, "Zn51–O88": 2.68, "Zn57–O88": 2.92, "Zn60–O238": 4.42}, "largest_move_of_a_host_atom_angstrom": {"within 5 Å": 2.62, "beyond": 0.15}, "localised_orbitals": [{"eV": 0.27, "spin": "both", "filling": 1.0, "share_on_the_near_atoms": 0.4, "largest_shares": {"O88": 0.26, "O238": 0.24, "O85": 0.05, "O208": 0.05}}], "included_correction_for_periodic_images_eV": 0.0, "near_atoms_angstrom": {"O246": [0.0, 0.0, 0.0], "Zn60": [0.0, 1.73, 0.98], "In27": [-1.86, -0.89, 0.26], "Zn57": [1.69, -0.55, 1.1], "Ga8": [1.26, -0.48, -1.77], "O85": [2.53, 0.28, -0.56], "O238": [1.57, -2.2, -0.29], "Zn49": [-1.26, 1.35, -2.23], "O72": [-2.27, -0.41, -1.78], "O105": [-1.68, -0.38, 2.36], "O96": [1.93, 1.3, 1.89], "O70": [0.53, 0.93, -2.81], "O66": [-1.5, 2.63, -0.66], "O69": [0.19, -1.84, -2.65], "O179": [-1.17, -3.02, -0.35], "O65": [0.97, 3.23, 0.14], "O107": [-0.68, 2.08, 2.76], "Zn51": [0.52, -3.46, -1.34], "O63": [-3.68, 0.78, 0.07], "O214": [2.33, -1.89, 2.45], "O88": [2.92, -2.75, -0.37], "O245": [-3.38, -2.13, 1.04], "Zn46": [4.02, -0.93, -1.1], "Ga1": [3.12, -3.19, 1.41], "O133": [0.53, -5.28, -0.14], "O225": [1.36, -4.44, -2.86]}}, "change of HSE06's formation energy in a cell of twice the area, eV": -0.01, "higher_forms_without_the_electronic_search": {"HSE06": [{"eV_higher": 0.06, "net_spin_moment_mu_B": 0, "new_bonds_angstrom": {"In27–O246": 2.23, "Zn49–O246": 2.26, "Zn60–O246": 1.94, "O238–O246": 1.47}, "broken_bonds_angstrom": {"Zn60–O238": 2.87}}], "r²SCAN": [{"eV_higher": 0.14, "net_spin_moment_mu_B": 0, "new_bonds_angstrom": {"Ga8–O246": 1.92, "Zn47–O70": 2.1, "Zn49–O246": 1.96, "O238–O246": 1.47}, "broken_bonds_angstrom": {"Ga8–O238": 2.9, "Zn49–O70": 2.39}}, {"eV_higher": 0.2, "net_spin_moment_mu_B": 0, "new_bonds_angstrom": {"Ga8–O246": 1.93, "Zn47–O70": 2.05, "Zn49–O246": 1.96, "O70–O246": 1.49}, "broken_bonds_angstrom": {"Ga8–O70": 2.77, "Zn49–O70": 2.77}}, {"eV_higher": 0.38, "net_spin_moment_mu_B": 0, "new_bonds_angstrom": {"Ga8–O246": 1.91, "In39–O246": 2.1, "Zn47–O70": 2.12, "O70–O246": 1.49}, "broken_bonds_angstrom": {"Ga8–O70": 2.85, "In39–O70": 2.65}}, {"eV_higher": 0.6, "net_spin_moment_mu_B": 0, "new_bonds_angstrom": {"Ga10–O246": 1.91, "Zn49–O246": 2.0, "Zn53–O92": 2.21, "Zn53–O139": 2.21, "Zn60–O66": 2.16, "O66–O246": 1.46}, "broken_bonds_angstrom": {"Ga10–O66": 2.61, "In37–O139": 2.85, "Zn49–O66": 2.97, "Zn53–O73": 3.15}}, {"eV_higher": 0.91, "net_spin_moment_mu_B": 2, "new_bonds_angstrom": {"Ga8–O246": 1.84, "In26–O236": 2.31, "In39–O246": 2.06, "Zn42–O70": 1.87, "Zn47–O70": 1.92, "Zn49–O246": 1.9}, "broken_bonds_angstrom": {"Ga8–O70": 3.65, "Zn42–O137": 4.22, "Zn49–O70": 4.29}}, {"eV_higher": 1.13, "net_spin_moment_mu_B": 2, "new_bonds_angstrom": {"Ga8–O246": 1.94, "In26–O236": 2.43, "In39–O246": 2.23, "Zn47–O70": 1.98, "Zn49–O246": 1.89}, "broken_bonds_angstrom": {"Ga8–O238": 3.25, "Zn49–O70": 3.39}}, {"eV_higher": 1.32, "net_spin_moment_mu_B": 0, "new_bonds_angstrom": {"In38–O246": 2.18, "Zn60–O246": 1.97, "O65–O246": 1.47}, "broken_bonds_angstrom": {"In38–O65": 3.01, "Zn59–O109": 2.71, "Zn60–O65": 2.45}}]}}, {"charge": "−1", "formation_energy_eV": {"HSE06": 3.19, "HISS": 3.78, "r²SCAN": 1.85}, "in_HSE06": {"net_spin_moment_mu_B": 1, "atoms": [{"atom": "O246", "bonds_angstrom": {"Ga8": 1.86, "Zn49": 1.942, "In39": 2.07}, "bond_angles_degrees": [111.2, 116.3, 124.6], "iao_charge": -0.97}, {"atom": "O137", "bonds_angstrom": {"Si161": 1.678, "Zn41": 2.016, "Zn47": 2.148}, "bond_angles_degrees": [94.1, 120.2, 142.8], "iao_charge": -0.85, "iao_charge_in_the_clean_stack": -1.13}, {"atom": "O223", "bonds_angstrom": {"Si148": 1.632, "Si161": 1.883}, "bond_angles_degrees": [127.5], "iao_charge": -0.75, "iao_charge_in_the_clean_stack": -0.93}, {"atom": "Ga8", "bonds_angstrom": {"O246": 1.86, "O69": 1.881, "O85": 1.881, "O188": 1.95, "O238": 2.279}, "iao_charge": 1.0, "iao_charge_in_the_clean_stack": 1.0}, {"atom": "O70", "bonds_angstrom": {"Si161": 1.73, "Zn47": 1.903, "Zn42": 1.932}, "bond_angles_degrees": [101.6, 126.5, 129.2], "iao_charge": -1.15, "iao_charge_in_the_clean_stack": -0.97}, {"atom": "In39", "bonds_angstrom": {"O246": 2.07, "O236": 2.106, "O101": 2.176, "O68": 2.244, "O84": 2.25, "O231": 2.326}, "iao_charge": 1.22, "iao_charge_in_the_clean_stack": 1.23}, {"atom": "Zn41", "bonds_angstrom": {"O219": 1.884, "O189": 1.948, "O137": 2.016, "O61": 2.215}, "bond_angles_degrees": [81.4, 97.4, 103.8, 111.5, 126.0, 139.4], "iao_charge": 1.51, "iao_charge_in_the_clean_stack": 1.5}, {"atom": "O139", "bonds_angstrom": {"Zn43": 1.978, "In26": 2.047, "Zn53": 2.168, "In37": 2.339}, "bond_angles_degrees": [94.4, 95.0, 97.8, 102.1, 102.7, 153.8], "iao_charge": -1.06, "iao_charge_in_the_clean_stack": -1.11}], "new_bonds_angstrom": {"Ga8–O246": 1.86, "In39–O246": 2.07, "Zn41–O137": 2.02, "Zn42–O70": 1.93, "Zn47–O70": 1.9, "Zn49–O246": 1.94, "Zn53–O139": 2.17, "O70–Si161": 1.73}, "broken_bonds_angstrom": {"Ga8–O70": 4.36, "In39–O70": 3.31, "Zn41–O139": 3.27, "Zn42–O137": 4.31, "Zn49–O70": 4.76}, "largest_move_of_a_host_atom_angstrom": {"within 5 Å": 3.42, "beyond": 0.46}, "hirshfeld_spins": {"O137": 0.48, "O223": 0.36}, "hyperfine_couplings_MHz": [{"atom": "O137", "isotope": "O-17", "isotropic": -41.6, "principal_values": [-220.9, 47.8, 48.3]}, {"atom": "O223", "isotope": "O-17", "isotropic": -50.4, "principal_values": [-183.6, 15.7, 16.7]}, {"atom": "Zn47", "isotope": "Zn-67", "isotropic": -41.3, "principal_values": [-49.6, -38.6, -35.6]}, {"atom": "O121", "isotope": "O-17", "isotropic": -23.5, "principal_values": [-39.0, -15.9, -15.6]}], "localised_orbitals": [{"eV": 2.59, "spin": "down", "filling": 0.0, "share_on_the_near_atoms": 0.53, "largest_shares": {"O137": 0.43, "O223": 0.34}}], "included_correction_for_periodic_images_eV": 0.03, "near_atoms_angstrom": {"O238": [0.08, -0.08, 0.05], "Zn60": [0.06, 1.66, 1.03], "In27": [-1.78, -0.99, 0.29], "Zn57": [1.77, -0.67, 1.03], "Ga8": [1.32, -0.41, -1.83], "O85": [2.56, 0.27, -0.59], "O72": [-2.17, -0.42, -1.73], "Zn49": [-1.23, 1.38, -2.15], "O105": [-1.69, -0.43, 2.37], "O96": [1.96, 1.23, 1.89], "O246": [0.54, 0.96, -2.81], "O69": [0.3, -1.89, -2.41], "O66": [-1.51, 2.62, -0.59], "O179": [-1.09, -3.04, -0.25], "O65": [0.96, 3.18, 0.17], "O107": [-0.7, 2.03, 2.77], "O188": [2.85, -1.24, -2.7], "O84": [3.06, 2.97, -1.88], "O219": [-2.63, 2.27, -3.17], "In39": [1.84, 2.33, -3.66], "O231": [0.64, 4.0, -2.58], "Zn47": [-0.12, -0.95, -5.32], "Zn41": [-2.92, 1.25, -4.72], "O236": [3.57, 1.42, -4.45], "O137": [-1.19, 0.87, -5.7], "O189": [-4.23, -0.08, -4.17], "In26": [4.97, 2.56, -2.5], "In37": [-3.32, 4.21, -3.1], "O70": [1.11, 0.25, -6.13], "O101": [1.05, 2.7, -5.65], "O68": [2.83, 4.26, -4.24], "Si161": [0.11, 1.62, -6.45], "Zn42": [3.04, 0.15, -6.06], "O223": [-1.36, 2.8, -6.46], "O139": [-5.26, 3.46, -4.17], "Zn43": [4.75, 2.55, -5.62], "O61": [-3.64, 1.51, -6.8], "Zn53": [4.68, 5.35, -3.99], "Si148": [-2.68, 2.74, -7.41]}}, "change of HSE06's formation energy in a cell of twice the area, eV": 0.07, "higher_forms_without_the_electronic_search": {"r²SCAN": [{"eV_higher": 0.26, "net_spin_moment_mu_B": 1, "new_bonds_angstrom": {"Ga8–O246": 1.84, "In26–O236": 2.31, "In39–O246": 2.06, "Zn42–O70": 1.87, "Zn47–O70": 1.92, "Zn49–O246": 1.9}, "broken_bonds_angstrom": {"Ga8–O70": 3.64, "Zn42–O137": 4.21, "Zn49–O70": 4.32}}, {"eV_higher": 0.61, "net_spin_moment_mu_B": 1, "new_bonds_angstrom": {"Ga8–O246": 1.94, "In26–O236": 2.45, "In39–O246": 2.18, "Zn47–O70": 1.97, "Zn49–O246": 1.9}, "broken_bonds_angstrom": {"Ga8–O238": 2.85, "Zn49–O70": 3.47}}, {"eV_higher": 0.75, "net_spin_moment_mu_B": 1, "new_bonds_angstrom": {"In21–O246": 2.23, "In39–O246": 2.23, "Zn47–O70": 2.26, "Zn49–O246": 2.23, "Zn53–O92": 2.24, "Zn53–O139": 2.14}, "broken_bonds_angstrom": {"In37–O139": 2.85, "Zn53–O73": 3.31}}]}}, {"charge": "−2", "formation_energy_eV": {"HSE06": 4.56, "HISS": 5.51, "r²SCAN": 2.62}, "in_HSE06": {"net_spin_moment_mu_B": 0, "atoms": [{"atom": "O246", "bonds_angstrom": {"Ga8": 1.851, "Zn49": 1.933, "In39": 2.068}, "bond_angles_degrees": [112.8, 117.8, 124.7], "iao_charge": -0.96}, {"atom": "Ga8", "bonds_angstrom": {"O246": 1.851, "O69": 1.872, "O85": 1.886, "O188": 1.928}, "bond_angles_degrees": [86.3, 88.0, 102.9, 109.4, 114.6, 146.6], "iao_charge": 1.0, "iao_charge_in_the_clean_stack": 1.0}, {"atom": "O70", "bonds_angstrom": {"Si161": 1.817, "Zn42": 1.869, "Zn47": 1.965}, "bond_angles_degrees": [94.2, 126.5, 137.9], "iao_charge": -1.19, "iao_charge_in_the_clean_stack": -0.97}, {"atom": "In39", "bonds_angstrom": {"O246": 2.068, "O236": 2.121, "O101": 2.124, "O68": 2.278, "O84": 2.285, "O231": 2.36}, "iao_charge": 1.22, "iao_charge_in_the_clean_stack": 1.23}, {"atom": "Zn41", "bonds_angstrom": {"O137": 1.913, "O219": 1.914, "O189": 1.993, "O61": 2.218}, "bond_angles_degrees": [88.2, 96.4, 97.9, 115.7, 123.9, 137.2], "iao_charge": 1.51, "iao_charge_in_the_clean_stack": 1.5}, {"atom": "O139", "bonds_angstrom": {"Zn43": 1.975, "In26": 2.048, "Zn53": 2.165, "In37": 2.294}, "bond_angles_degrees": [96.6, 96.6, 98.2, 99.0, 102.5, 153.2], "iao_charge": -1.05, "iao_charge_in_the_clean_stack": -1.11}, {"atom": "Zn42", "bonds_angstrom": {"O70": 1.869, "O209": 1.949, "O176": 2.048, "O236": 2.233}, "bond_angles_degrees": [78.0, 92.1, 95.5, 102.5, 117.5, 146.8], "iao_charge": 1.49, "iao_charge_in_the_clean_stack": 1.51}, {"atom": "O137", "bonds_angstrom": {"Si161": 1.651, "Zn41": 1.913, "Zn47": 1.938}, "bond_angles_degrees": [100.9, 128.4, 130.0], "iao_charge": -1.16, "iao_charge_in_the_clean_stack": -1.13}], "new_bonds_angstrom": {"Ga8–O246": 1.85, "In26–O236": 2.41, "In39–O246": 2.07, "Zn41–O137": 1.91, "Zn42–O70": 1.87, "Zn47–O70": 1.96, "Zn49–O246": 1.93, "Zn53–O139": 2.16, "O70–Si161": 1.82}, "broken_bonds_angstrom": {"Ga8–O70": 4.37, "In39–O70": 3.16, "Zn41–O139": 3.4, "Zn42–O137": 4.24, "Zn49–O70": 4.75, "Zn54–O188": 2.58}, "largest_move_of_a_host_atom_angstrom": {"within 5 Å": 3.4, "beyond": 0.51}, "included_correction_for_periodic_images_eV": 0.1, "near_atoms_angstrom": {"O238": [0.07, -0.08, 0.09], "Zn60": [0.05, 1.65, 1.02], "In27": [-1.78, -1.0, 0.28], "Zn57": [1.77, -0.68, 1.02], "Ga8": [1.33, -0.43, -1.82], "O85": [2.58, 0.26, -0.58], "O72": [-2.15, -0.42, -1.73], "Zn49": [-1.23, 1.39, -2.17], "O105": [-1.7, -0.44, 2.38], "O96": [1.95, 1.22, 1.89], "O246": [0.57, 0.98, -2.76], "O69": [0.3, -1.9, -2.35], "O66": [-1.51, 2.61, -0.57], "O179": [-1.1, -3.06, -0.21], "O65": [0.96, 3.18, 0.18], "O107": [-0.7, 2.02, 2.78], "O188": [2.83, -1.25, -2.7], "O84": [3.05, 2.97, -1.88], "O219": [-2.65, 2.27, -3.15], "In39": [1.83, 2.31, -3.7], "O231": [0.63, 4.0, -2.58], "Zn47": [-0.09, -0.87, -5.33], "Zn41": [-2.77, 1.26, -4.77], "O137": [-1.1, 0.77, -5.57], "O189": [-4.15, -0.05, -4.18], "O236": [3.67, 1.49, -4.39], "In26": [4.92, 2.52, -2.6], "In37": [-3.35, 4.2, -3.1], "O70": [1.21, 0.37, -6.12], "O101": [0.98, 2.77, -5.59], "Si161": [-0.01, 1.68, -6.41], "O209": [3.81, -1.4, -5.24], "O68": [2.84, 4.28, -4.25], "Zn42": [3.07, 0.19, -6.1], "O139": [-5.25, 3.51, -4.19], "O61": [-3.57, 1.56, -6.82], "Zn43": [4.78, 2.61, -5.66], "Zn53": [4.66, 5.38, -3.99], "O176": [4.87, 0.93, -6.73]}}, "higher_forms_without_the_electronic_search": {"HSE06": [{"eV_higher": 0.23, "net_spin_moment_mu_B": 0, "new_bonds_angstrom": {"Ga8–O246": 1.85, "In26–O236": 2.24, "In39–O246": 2.08, "Zn41–O137": 1.93, "Zn42–O70": 1.85, "Zn47–O70": 1.9, "Zn49–O246": 1.92, "Zn53–O139": 2.16}, "broken_bonds_angstrom": {"Ga8–O70": 3.78, "In22–O83": 2.84, "In39–O84": 2.61, "In39–O231": 2.78, "Zn41–O139": 3.44, "Zn42–O137": 4.46, "Zn49–O70": 4.48, "Zn54–O188": 2.51}}], "r²SCAN": [{"eV_higher": 0.13, "net_spin_moment_mu_B": 0, "new_bonds_angstrom": {"Ga8–O246": 1.85, "In26–O236": 2.24, "In39–O246": 2.09, "Zn41–O137": 1.93, "Zn42–O70": 1.84, "Zn47–O70": 1.89, "Zn49–O246": 1.91, "Zn53–O139": 2.18}, "broken_bonds_angstrom": {"Ga8–O70": 3.79, "In22–O83": 2.76, "In39–O231": 2.7, "Zn41–O139": 3.44, "Zn42–O137": 4.45, "Zn49–O70": 4.44}}, {"eV_higher": 0.83, "net_spin_moment_mu_B": 0, "new_bonds_angstrom": {"Ga8–O246": 1.9, "In26–O236": 2.27, "In39–O246": 2.09, "Zn42–O70": 2.03, "Zn47–O70": 1.95, "Zn49–O246": 1.87}, "broken_bonds_angstrom": {"Ga8–O238": 3.05, "Zn49–O70": 3.74}}, {"eV_higher": 0.88, "net_spin_moment_mu_B": 0, "new_bonds_angstrom": {"Ga8–O246": 1.9, "In26–O236": 2.41, "In35–O70": 2.24, "In39–O246": 2.04, "Zn42–O70": 2.0, "Zn47–O70": 1.93, "Zn49–O246": 1.89}, "broken_bonds_angstrom": {"Ga8–O238": 3.13, "In39–O70": 3.13, "Zn42–O176": 2.36, "Zn49–O70": 4.06}}]}}], "agreement_of_the_functionals": {"formation_energies_of_one_sign": "3 of 5"}, "run_times": ["r²SCAN relaxation in our DFT code, 51 runs (245 to 246 atoms): 64 to 1,727 s each on 16 vCPUs (AMD EPYC, AMD EPYC 9755, Intel Xeon, Intel Xeon 6975P-C).", "search of the defect's forms with the learned potential PET-MAD, 2 runs (246 atoms): 318 to 365 s each on 16 vCPUs (AMD EPYC).", "r²SCAN single point with a search for lower states in our DFT code, 9 runs (245 to 246 atoms): 119 to 742 s each on 16 vCPUs (AMD EPYC, Intel Xeon, Intel Xeon 6975P-C).", "r²SCAN rough single points on the proposed forms in our DFT code, 7 runs (246 atoms): 94 to 375 s each on 16 vCPUs (AMD EPYC, AMD EPYC 9755, Intel Xeon).", "relaxations with a learned potential, and not DFT, 9 runs (246 atoms): 9 to 25 s each on one shared H100.", "HSE06 relaxation in our DFT code, 7 runs (245 to 246 atoms): 430 to 921 s each on 16 vCPUs (AMD EPYC, Intel Xeon, Intel Xeon 6975P-C).", "HSE06 single point with a search for lower states in our DFT code (245 atoms): 36 s on one H200.", "HSE06 relaxation in our DFT code, 4 runs (246 atoms): 590 to 1,827 s each on 32 vCPUs (AMD EPYC, Intel Xeon).", "HSE06 single point with a search for lower states in our DFT code, 9 runs (246 atoms): 39 to 151 s each on one H100.", "HISS single point with a search for lower states in our DFT code, 5 runs (246 atoms): 58 to 74 s each on one H100.", "HISS single point with a search for lower states in our DFT code (245 atoms): 61 s on one H200.", "TASK single point with a search for lower states in our DFT code, 5 runs (246 atoms): 13 to 16 s each on one H100.", "TASK single point with a search for lower states in our DFT code (245 atoms): 170 s on 16 vCPUs (AMD EPYC).", "r²SCAN relaxation in our DFT code (245 atoms): 20 s on one H100.", "HSE06 relaxation in our DFT code (490 atoms): 28 s on one H200.", "HSE06 relaxation in our DFT code, 5 runs (491 atoms): 45 to 142 s each on one H100."]}